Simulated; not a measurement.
{"material": "Sn(100) on MoN(10−10) (δ-MoN structure)", "family": "metal films on conducting carbides and nitrides", "design": {"metal": "Sn(100)", "substrate": "MoN(10-10)"}, "interface": "Sn(100) on MoN(10−10) (δ-MoN structure)", "metal_structure": "β-tin", "model": "A clean film on a clean face, at 0 K. It is strained to a common cell with at least six of its atoms to a layer, and never to a smaller one or a multiple of that, even where the two lattices match, so it usually meets the face at many different sites. The work of adhesion is the work to part them, or twice the metal's surface energy if that is less. The contact angle follows from it by the Young–Dupré equation.", "method": "r²SCAN+rVV10 with PAW at 450 eV, in the DFT code. The learned potential PET-MAD searched for the face's reconstruction and the film's placing, and DFT relaxed the lowest that it found, with the ceramic's lower half held and the film's outer layers rigid. There is no dipole correction. Each material's crystal and surface energy, and an insulator's band edges, were calculated once beforehand, and aren't among this design's timed runs.", "check_against_measurements": {"summary": "The work of adhesion was compared with published wetting, mostly read at second hand (Samsonov 1980, Xiao 1996, Nicholas 1998, Frage 2002, and others). Nearly all is of liquid drops, whose works were divided by 0.78, the median ratio of the liquids' measured tensions to the calculated surface energies. Only six pairs on these crystals were scored, too few for a verdict. Changes between Ag, Cu, Co and Ni on TiN were 0.89 J/m² off, against 1.68 for predicting none. The one change of substrate was 2.7 J/m² off, against a single doubtful angle for Co on ZrN, so the least change is supported only for a change of metal. On TiN and TiC, Ag, Cu, Co and Sn came out 0.5 to 1.2 J/m² too high. Pairs that reacted in the laboratory or were disputed were left out, though some are allowed here, such as Co on TiC. The angle was not scored, and the height is unchecked. Those six are all on the rock salt structure. Two that were found later, Cu on Mo₂C and Ag on Ti₂SnC, were missed by 0.1 and 0.2 J/m². The second was calculated to wet fully, so its value is just twice silver's surface energy. The other structures are unchecked, as are films of Sb, Bi and compounds.", "properties": {"work of adhesion": {"bar": "missed, with an error in a change of 1.30 J/m² where at most 0.45 was allowed, on 4 independent changes where 8 were needed", "least_change_taken_as_resolved": "1.5 J/m²"}}}, "work_of_adhesion_J_per_m2": 1.14, "work_to_part_J_per_m2": 1.14, "work_to_part_before_sides_relax_J_per_m2": 1.36, "work_to_part_by_PET_MAD_J_per_m2": 0.62, "given_back_as_sides_relax_J_per_m2": {"film": 0.09, "ceramic": 0.12}, "contact_angle_degrees": 22, "metal_surface_energy_J_per_m2": 0.59, "ceramic_surface_energy_mean_of_both_faces_J_per_m2": 2.47, "first_layer_above_highest_ceramic_atom_angstrom": 2.12, "first_layer_to_nearest_ceramic_atom": {"Sn–N": {"least_angstrom": 2.21, "mean_angstrom": 2.55, "film_atoms": 14, "film_atoms_near_the_least": 9, "near_means_within_angstrom": 0.35}, "Sn–Mo": {"least_angstrom": 3.21, "mean_angstrom": 3.42, "film_atoms": 14, "film_atoms_near_the_least": 12, "near_means_within_angstrom": 0.35}}, "in_the_top_angstrom_of_a_cell_of_the_bare_face": "3 N and 4 Mo", "area_angstrom2": 128.9, "film_principal_strains": [0.0197, -0.0245], "angle_as_laid_between_film_shortest_in_plane_bond_and_face_shortest_repeat_degrees": 74.3, "k_mesh": [5, 1, 1], "crystals": ["MoN is indexed in P63mc, with a = 5.723 Å, c = 5.630 Å, as DFT relaxed it. It started from the Crystallography Open Database's entry 1532798, which PET-MAD relaxed first."], "structure_relaxed_by_PET_MAD": {"cell_angstrom": [[-5.723, 0.0, 0.0], [0.0, -22.519, 0.0], [0.0, 0.0, 30.858]], "elements": ["N", "N", "N", "N", "N", "N", "N", "N", "Mo", "Mo", "Mo", "Mo", "Mo", "Mo", "Mo", "Mo", "Mo", "Mo", "Mo", "Mo", "Mo", "Mo", "Mo", "Mo", "N", "N", "N", "N", "N", "N", "N", "N", "N", "N", "N", "N", "N", "N", "N", "N", "Mo", "Mo", "Mo", "Mo", "Mo", "Mo", "Mo", "Mo", "Mo", "Mo", "Mo", "Mo", "Mo", "Mo", "Mo", "Mo", "N", "N", "N", "N", "N", "N", "N", "N", "N", "N", "N", "N", "N", "N", "N", "N", "Mo", "Mo", "Mo", "Mo", "Mo", "Mo", "Mo", "Mo", "Mo", "Mo", "Mo", "Mo", "Mo", "Mo", "Mo", "Mo", "N", "N", "N", "N", "N", "N", "N", "N", "N", "N", "N", "N", "N", "N", "N", "N", "Mo", "Mo", "Mo", "Mo", "Mo", "Mo", "Mo", "Mo", "Mo", "Mo", "Mo", "Mo", "Mo", "Mo", "Mo", "Mo", "N", "N", "N", "N", "N", "N", "N", "N", "Sn", "Sn", "Sn", "Sn", "Sn", "Sn", "Sn", "Sn", "Sn", "Sn", "Sn", "Sn", "Sn", "Sn", "Sn", "Sn", "Sn", "Sn", "Sn", "Sn", "Sn", "Sn", "Sn", "Sn", "Sn", "Sn", "Sn", "Sn", "Sn", "Sn", "Sn", "Sn", "Sn", "Sn", "Sn", "Sn", "Sn", "Sn", "Sn", "Sn", "Sn", "Sn", "Sn", "Sn", "Sn", "Sn", "Sn", "Sn", "Sn", "Sn", "Sn", "Sn", "Sn", "Sn", "Sn", "Sn"], "positions_angstrom": [[-4.288, -12.704, 5.59], [-4.288, -7.074, 5.59], [-4.288, -1.444, 5.59], [-4.288, -18.334, 5.59], [-1.424, -12.694, 5.5], [-1.424, -7.064, 5.5], [-1.424, -1.434, 5.5], [-1.424, -18.324, 5.5], [-2.812, -14.065, 6.243], [-2.812, -8.435, 6.243], [-2.812, -2.805, 6.243], [-2.812, -19.694, 6.243], [-0.028, -11.317, 6.238], [-0.028, -5.687, 6.238], [-0.028, -0.058, 6.238], [-0.028, -16.947, 6.238], [-0.038, -14.067, 6.262], [-0.038, -8.437, 6.262], [-0.038, -2.807, 6.262], [-0.038, -19.696, 6.262], [-2.816, -16.942, 6.24], [-2.816, -11.312, 6.24], [-2.816, -5.682, 6.24], [-2.816, -0.052, 6.24], [-1.422, -15.506, 5.604], [-1.422, -9.876, 5.604], [-1.422, -4.247, 5.604], [-1.422, -21.136, 5.604], [-4.288, -15.499, 6.772], [-4.288, -9.869, 6.772], [-4.288, -4.239, 6.772], [-4.288, -21.129, 6.772], [-0.004, -12.642, 7.83], [-0.004, -7.012, 7.83], [-0.004, -1.382, 7.83], [-0.004, -18.272, 7.83], [-2.849, -12.728, 7.829], [-2.849, -7.098, 7.829], [-2.849, -1.468, 7.829], [-2.849, -18.358, 7.829], [-4.236, -16.881, 8.526], [-4.236, -11.251, 8.526], [-4.236, -5.621, 8.526], [-4.236, -22.511, 8.526], [-1.493, -16.869, 8.553], [-1.493, -11.239, 8.553], [-1.493, -5.609, 8.553], [-1.493, -22.499, 8.553], [-4.334, -14.107, 8.55], [-4.334, -8.477, 8.55], [-4.334, -2.847, 8.55], [-4.334, -19.737, 8.55], [-1.375, -14.097, 8.59], [-1.375, -8.467, 8.59], [-1.375, -2.837, 8.59], [-1.375, -19.727, 8.59], [0.0, -15.614, 9.42], [0.0, -9.984, 9.42], [0.0, -4.354, 9.42], [0.0, -21.244, 9.42], [-2.862, -15.436, 9.421], [-2.862, -9.806, 9.421], [-2.862, -4.176, 9.421], [-2.862, -21.066, 9.421], [-1.428, -12.706, 10.275], [-1.428, -7.073, 10.283], [-1.43, -1.443, 10.278], [-1.429, -18.331, 10.271], [-4.294, -12.637, 10.252], [-4.292, -7.002, 10.258], [-4.292, -1.372, 10.256], [-4.294, -18.261, 10.252], [-5.649, -14.081, 11.103], [-5.646, -8.444, 11.113], [-5.648, -2.811, 11.113], [-5.65, -19.706, 11.1], [-2.801, -11.277, 11.174], [-2.8, -5.635, 11.173], [-2.799, -0.005, 11.171], [-2.797, -16.904, 11.173], [-2.93, -14.066, 11.178], [-2.93, -8.427, 11.192], [-2.929, -2.796, 11.188], [-2.93, -19.693, 11.164], [-0.066, -16.958, 11.156], [-0.063, -11.325, 11.144], [-0.061, -5.688, 11.149], [-0.062, -0.063, 11.15], [-4.308, -15.543, 11.918], [-4.312, -9.891, 11.921], [-4.315, -4.254, 11.921], [-4.315, -21.159, 11.902], [-1.409, -15.456, 11.914], [-1.408, -9.808, 11.917], [-1.404, -4.171, 11.916], [-1.402, -21.074, 11.901], [-2.859, -12.679, 12.818], [-2.86, -7.008, 12.793], [-2.86, -1.379, 12.774], [-2.861, -18.309, 12.764], [0.0, -12.675, 14.215], [-0.008, -7.053, 14.208], [-0.009, -1.391, 14.187], [-0.001, -18.287, 14.184], [-1.431, -16.882, 13.518], [-1.386, -11.263, 13.479], [-1.367, -5.629, 13.478], [-1.394, -22.496, 13.49], [-4.297, -16.894, 13.528], [-4.34, -11.276, 13.484], [-4.364, -5.643, 13.483], [-4.338, -22.51, 13.498], [-1.373, -14.07, 13.478], [-1.452, -8.458, 13.523], [-1.434, -2.804, 13.503], [-1.366, -19.669, 13.459], [-4.346, -14.08, 13.474], [-4.272, -8.464, 13.523], [-4.291, -2.808, 13.505], [-4.351, -19.68, 13.457], [-2.861, -15.405, 14.201], [-2.862, -9.925, 14.174], [-2.864, -4.275, 14.188], [-2.863, -21.065, 14.17], [-0.002, -15.52, 14.32], [-0.002, -9.849, 14.331], [-0.002, -4.187, 14.331], [0.001, -21.084, 14.304], [-5.722, -16.483, 16.371], [-5.737, -20.392, 16.476], [-5.744, -23.51, 16.572], [-5.734, -26.54, 16.536], [-5.718, -29.558, 16.552], [-5.73, -32.591, 16.517], [-5.734, -35.706, 16.444], [-2.861, -17.838, 16.151], [-2.876, -20.917, 16.39], [-2.88, -24.046, 16.134], [-2.873, -27.168, 16.421], [-2.858, -30.228, 16.225], [-2.866, -33.615, 16.307], [-2.863, -36.98, 16.307], [-2.869, -14.768, 19.479], [-2.87, -17.951, 19.256], [-2.868, -21.165, 19.538], [-2.873, -24.351, 19.349], [-2.864, -27.613, 19.546], [-2.864, -30.801, 19.352], [-2.872, -34.078, 19.424], [-5.73, -15.714, 19.52], [-5.731, -18.938, 19.483], [-5.73, -22.165, 19.504], [-5.732, -25.38, 19.538], [-5.724, -28.603, 19.555], [-5.725, -31.794, 19.558], [-5.732, -35.02, 19.558], [-5.729, -16.483, 22.424], [-5.729, -19.7, 22.424], [-5.729, -22.917, 22.424], [-5.729, -26.134, 22.424], [-5.729, -29.351, 22.424], [-5.729, -32.568, 22.424], [-5.729, -35.785, 22.424], [-2.868, -17.287, 22.424], [-2.868, -20.504, 22.424], [-2.868, -23.722, 22.424], [-2.868, -26.938, 22.424], [-2.868, -30.156, 22.424], [-2.868, -33.373, 22.424], [-2.868, -36.59, 22.424], [-2.868, -14.874, 25.358], [-2.868, -18.092, 25.358], [-2.868, -21.309, 25.358], [-2.868, -24.526, 25.358], [-2.868, -27.743, 25.358], [-2.868, -30.96, 25.358], [-2.868, -34.177, 25.358], [-5.729, -15.679, 25.358], [-5.729, -18.896, 25.358], [-5.729, -22.113, 25.358], [-5.729, -25.33, 25.358], [-5.729, -28.547, 25.358], [-5.729, -31.764, 25.358], [-5.729, -34.981, 25.358]]}, "structure_relaxed_by_DFT": {"cell_angstrom": [[-5.723, 0.0, 0.0], [0.0, -22.519, 0.0], [0.0, 0.0, 30.858]], "elements": ["N", "N", "N", "N", "N", "N", "N", "N", "Mo", "Mo", "Mo", "Mo", "Mo", "Mo", "Mo", "Mo", "Mo", "Mo", "Mo", "Mo", "Mo", "Mo", "Mo", "Mo", "N", "N", "N", "N", "N", "N", "N", "N", "N", "N", "N", "N", "N", "N", "N", "N", "Mo", "Mo", "Mo", "Mo", "Mo", "Mo", "Mo", "Mo", "Mo", "Mo", "Mo", "Mo", "Mo", "Mo", "Mo", "Mo", "N", "N", "N", "N", "N", "N", "N", "N", "N", "N", "N", "N", "N", "N", "N", "N", "Mo", "Mo", "Mo", "Mo", "Mo", "Mo", "Mo", "Mo", "Mo", "Mo", "Mo", "Mo", "Mo", "Mo", "Mo", "Mo", "N", "N", "N", "N", "N", "N", "N", "N", "N", "N", "N", "N", "N", "N", "N", "N", "Mo", "Mo", "Mo", "Mo", "Mo", "Mo", "Mo", "Mo", "Mo", "Mo", "Mo", "Mo", "Mo", "Mo", "Mo", "Mo", "N", "N", "N", "N", "N", "N", "N", "N", "Sn", "Sn", "Sn", "Sn", "Sn", "Sn", "Sn", "Sn", "Sn", "Sn", "Sn", "Sn", "Sn", "Sn", "Sn", "Sn", "Sn", "Sn", "Sn", "Sn", "Sn", "Sn", "Sn", "Sn", "Sn", "Sn", "Sn", "Sn", "Sn", "Sn", "Sn", "Sn", "Sn", "Sn", "Sn", "Sn", "Sn", "Sn", "Sn", "Sn", "Sn", "Sn", "Sn", "Sn", "Sn", "Sn", "Sn", "Sn", "Sn", "Sn", "Sn", "Sn", "Sn", "Sn", "Sn", "Sn"], "positions_angstrom": [[-4.288, -12.704, 5.59], [-4.288, -7.074, 5.59], [-4.288, -1.444, 5.59], [-4.288, -18.334, 5.59], [-1.424, -12.694, 5.5], [-1.424, -7.064, 5.5], [-1.424, -1.434, 5.5], [-1.424, -18.324, 5.5], [-2.812, -14.065, 6.243], [-2.812, -8.435, 6.243], [-2.812, -2.805, 6.243], [-2.812, -19.694, 6.243], [-0.028, -11.317, 6.238], [-0.028, -5.687, 6.238], [-0.028, -0.058, 6.238], [-0.028, -16.947, 6.238], [-0.038, -14.067, 6.262], [-0.038, -8.437, 6.262], [-0.038, -2.807, 6.262], [-0.038, -19.696, 6.262], [-2.816, -16.942, 6.24], [-2.816, -11.312, 6.24], [-2.816, -5.682, 6.24], [-2.816, -0.052, 6.24], [-1.422, -15.506, 5.604], [-1.422, -9.876, 5.604], [-1.422, -4.247, 5.604], [-1.422, -21.136, 5.604], [-4.288, -15.499, 6.772], [-4.288, -9.869, 6.772], [-4.288, -4.239, 6.772], [-4.288, -21.129, 6.772], [-0.004, -12.642, 7.83], [-0.004, -7.012, 7.83], [-0.004, -1.382, 7.83], [-0.004, -18.272, 7.83], [-2.849, -12.728, 7.829], [-2.849, -7.098, 7.829], [-2.849, -1.468, 7.829], [-2.849, -18.358, 7.829], [-4.236, -16.881, 8.526], [-4.236, -11.251, 8.526], [-4.236, -5.621, 8.526], [-4.236, -22.511, 8.526], [-1.493, -16.869, 8.553], [-1.493, -11.239, 8.553], [-1.493, -5.609, 8.553], [-1.493, -22.499, 8.553], [-4.334, -14.107, 8.55], [-4.334, -8.477, 8.55], [-4.334, -2.847, 8.55], [-4.334, -19.737, 8.55], [-1.375, -14.097, 8.59], [-1.375, -8.467, 8.59], [-1.375, -2.837, 8.59], [-1.375, -19.727, 8.59], [0.0, -15.614, 9.42], [0.0, -9.984, 9.42], [0.0, -4.354, 9.42], [0.0, -21.244, 9.42], [-2.862, -15.436, 9.421], [-2.862, -9.806, 9.421], [-2.862, -4.176, 9.421], [-2.862, -21.066, 9.421], [-1.434, -12.675, 10.268], [-1.433, -7.041, 10.267], [-1.43, -1.412, 10.262], [-1.43, -18.301, 10.258], [-4.288, -12.665, 10.235], [-4.288, -7.032, 10.233], [-4.29, -1.397, 10.23], [-4.29, -18.288, 10.229], [-5.697, -14.09, 11.071], [-5.698, -8.461, 11.074], [-5.693, -2.837, 11.067], [-5.695, -19.728, 11.06], [-2.853, -11.29, 11.16], [-2.853, -5.65, 11.148], [-2.846, -0.017, 11.145], [-2.845, -16.913, 11.146], [-2.882, -14.073, 11.139], [-2.882, -8.436, 11.147], [-2.883, -2.803, 11.13], [-2.88, -19.7, 11.113], [-0.019, -16.944, 11.126], [-0.013, -11.322, 11.124], [-0.012, -5.689, 11.12], [-0.019, -0.059, 11.121], [-4.307, -15.506, 11.868], [-4.313, -9.869, 11.864], [-4.307, -4.232, 11.869], [-4.303, -21.131, 11.862], [-1.419, -15.488, 11.866], [-1.415, -9.854, 11.858], [-1.418, -4.215, 11.86], [-1.419, -21.112, 11.858], [-2.864, -12.683, 12.815], [-2.863, -7.016, 12.797], [-2.865, -1.381, 12.763], [-2.864, -18.304, 12.76], [-0.008, -12.682, 14.158], [-0.007, -7.015, 14.141], [-0.009, -1.396, 14.06], [-0.011, -18.312, 14.031], [-1.431, -16.881, 13.458], [-1.425, -11.243, 13.446], [-1.39, -5.617, 13.417], [-1.393, -22.505, 13.442], [-4.304, -16.884, 13.46], [-4.307, -11.247, 13.45], [-4.337, -5.621, 13.424], [-4.342, -22.508, 13.449], [-1.388, -14.081, 13.414], [-1.424, -8.448, 13.434], [-1.422, -2.801, 13.423], [-1.394, -19.693, 13.386], [-4.344, -14.074, 13.423], [-4.305, -8.44, 13.447], [-4.309, -2.79, 13.434], [-4.339, -19.683, 13.394], [-2.866, -15.407, 14.13], [-2.864, -9.838, 14.06], [-2.866, -4.253, 14.132], [-2.867, -21.075, 14.144], [-0.006, -15.523, 14.292], [-0.006, -9.844, 14.276], [-0.004, -4.183, 14.274], [-0.004, -21.072, 14.27], [-5.731, -16.452, 16.41], [-5.726, -20.177, 16.429], [-5.732, -23.278, 16.742], [-5.729, -26.428, 16.481], [-5.73, -29.511, 16.535], [-5.734, -32.61, 16.472], [-5.726, -35.772, 16.46], [-2.87, -17.719, 16.209], [-2.864, -20.893, 16.379], [-2.872, -24.038, 16.178], [-2.867, -27.169, 16.426], [-2.87, -30.409, 16.332], [-2.871, -33.674, 16.327], [-2.864, -37.01, 16.347], [-2.87, -14.826, 19.405], [-2.869, -18.082, 19.23], [-2.872, -21.303, 19.454], [-2.872, -24.497, 19.234], [-2.869, -27.76, 19.457], [-2.867, -30.916, 19.298], [-2.87, -34.174, 19.319], [-5.731, -15.698, 19.426], [-5.731, -18.955, 19.398], [-5.734, -22.113, 19.516], [-5.734, -25.399, 19.481], [-5.731, -28.613, 19.5], [-5.73, -31.802, 19.481], [-5.732, -35.031, 19.498], [-5.73, -16.525, 22.369], [-5.73, -19.742, 22.369], [-5.73, -22.959, 22.369], [-5.73, -26.176, 22.369], [-5.73, -29.393, 22.369], [-5.73, -32.61, 22.369], [-5.73, -35.827, 22.369], [-2.868, -17.329, 22.369], [-2.868, -20.546, 22.369], [-2.868, -23.763, 22.369], [-2.868, -26.98, 22.369], [-2.868, -30.197, 22.369], [-2.868, -33.414, 22.369], [-2.868, -36.632, 22.369], [-2.868, -14.916, 25.303], [-2.868, -18.133, 25.303], [-2.868, -21.35, 25.303], [-2.868, -24.568, 25.303], [-2.868, -27.784, 25.303], [-2.868, -31.002, 25.303], [-2.868, -34.219, 25.303], [-5.73, -15.721, 25.303], [-5.73, -18.938, 25.303], [-5.73, -22.155, 25.303], [-5.73, -25.372, 25.303], [-5.73, -28.589, 25.303], [-5.73, -31.806, 25.303], [-5.73, -35.023, 25.303]]}, "run_times": ["search of a film's placings with PET-MAD (184 atoms): 111 s on 16 vCPUs (Intel Xeon).", "r²SCAN+rVV10 relaxation of a slab, 5 runs (56 to 184 atoms): 115 to 730 s each on 16 vCPUs (AMD EPYC, Intel Xeon)."]}